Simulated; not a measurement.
{"formula": "Cs4KF5", "space_group": "I4/m", "property": "effective masses", "method": {"name": "r²SCAN without spin–orbit coupling or phonons, as the bare bands' conductivity masses, averaged over each edge's carriers at 300 K", "program": "The DFT code and BoltzTraP2 26.3.1", "known_error": "In our tests against HSE06 with spin–orbit coupling, r²SCAN's mean masses were 8% off for the electrons of 12 semiconductors and 13% off for the holes of nine, which were mostly too light."}, "notes": ["A carrier's mass is the harmonic mean over directions.", "The distance to the next band is the least at one k-point, among the states within 0.1 eV of the edge.", "Coordinates of k are in the reciprocal axes of the conventional cell.", "The remaining notes are on the crystal's structure and ground state.", "The gap of a halide in r²SCAN is typically 25 to 35% too narrow, by our tests."], "structure": {"cell": {"a": 9.293, "c": 5.904}, "sites": [["Cs", "8h", 0.2015, 0.4024, 0], ["K", "2a", 0, 0, 0], ["F", "2b", 0, 0, 0.5], ["F", "8h", 0.0926, 0.7237, 0]], "relaxed_in": "r²SCAN", "starting_structure": "a calculated one from the Alexandria database"}, "values": {"electron_mass_mₑ": 0.45, "electron_density_of_states_mass_mₑ": 0.44, "effective_density_of_conduction_states_at_300_K_per_cm3": 7.4e+18, "conduction_bottom_at": "Γ", "distance_to_the_next_conduction_band_eV": 1.0, "hole_mass_mₑ": 2.7, "hole_masses_by_direction_mₑ": {"in the ab plane": 12, "along c": 1.1}, "hole_density_of_states_mass_mₑ": 6.6, "effective_density_of_valence_states_at_300_K_per_cm3": 4.3e+20, "valence_top_at": "zone-boundary point k = (1, 0, 0)", "distance_to_the_next_valence_band_eV": 0.0}, "ground_state": {"method": "r²SCAN", "program": "dft", "energy_above_hull_meV_per_atom": 17, "magnetic_order": "none"}, "run_times": {"this_property": ["r²SCAN single point with band energies, 2 runs (10 atoms, 32 k-points): 5 s (bands at 1 k-point) and 15 s (bands at 42 k-points) on 4 vCPUs.", "r²SCAN single point with band energies, 4 runs (10 atoms, 32 k-points): from 7 s (bands at 267 k-points) to 14 s (bands at 320 k-points) on 16 vCPUs, summing to 47 s.", "BoltzTraP2, band interpolation and Boltzmann transport (10 atoms, 12 bands, 546 irreducible k-points): 8 s on 4 vCPUs (AMD EPYC).", "Together these used 14 vCPU-minutes."]}}